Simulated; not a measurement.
{"formula": "CaHf(PO4)2", "space_group": "P-3m1", "property": "refractive index and optical absorption", "method": {"name": "r²SCAN by independent particles, moved to HSE06's gap, without excitons, local fields, phonons or spin–orbit coupling", "program": "dft", "known_error": "In our tests on 54 crystals with direct gaps over 1.2 eV, it missed the refractive index measured below the gap by 3% on average, while Abbe numbers were about a quarter too high, and absorption near the edge was often only half the measured."}, "notes": ["The remaining notes are on the crystal's structure and ground state.", "The gap in r²SCAN is typically 20 to 30% too narrow, by our tests."], "caution": "The crystal's structure or ground state is in some doubt; see the notes after the results.", "values": {"refractive_index_at_long_wavelengths": 1.7, "electronic_permittivity": 2.88, "refractive_index_at_589_nm": 1.71, "refractive_index_at_589_nm_by_polarisation": {"across c": 1.7, "along c": 1.74}, "birefringence_at_long_wavelengths": 0.042, "birefringence_at_589_nm": 0.043, "abbe_number": 56, "onset_of_direct_absorption_at_1_per_μm_eV": 5.87, "onset_above_band_gap_eV": 0.1, "onset_of_direct_absorption_at_10_per_μm_eV": 6.74, "direct_absorption_at_589_nm_per_μm": 0, "efficiency_of_an_ideal_solar_cell_0.5_μm_thick_by_direct_absorption_percent": 0.0}, "structure": {"cell": {"a": 5.203, "c": 6.696}, "sites": [["Ca", "1a", 0, 0, 0], ["Hf", "1b", 0, 0, 0.5], ["P", "2d", "1/3", "2/3", 0.2178], ["O", "2d", "1/3", "2/3", -0.0054], ["O", "6i", 0.1735, 0.8265, 0.3024]], "relaxed_in": "r²SCAN", "starting_structure": "a calculated one from the Alexandria database"}, "ground_state": {"method": "r²SCAN", "program": "dft", "energy_above_hull_meV_per_atom": 76, "magnetic_order": "none"}, "notes_on_the_results": {"notes": ["Every transition is moved up by 1.15 eV, which makes the least direct gap 5.85 eV, as in HSE06. The band gap in HSE06 is 5.77 eV, and without phonons nothing is absorbed between the two.", "The transition across r²SCAN's least direct gap, at Γ, is allowed: its Kane energy 2|p|²/m is 1.91 eV, as a mean over polarisations (2.9 across c and 0.00 along c). That is summed over the 2 transitions within about 0.03 eV of the lowest.", "Some polarisation reaches 1 per μm at 5.86 eV, and at 6.38 eV all of them do, a spread of 0.52 eV. By axis, it is first reached at 5.86 eV across c and 6.38 eV along c.", "Up to 13 eV, the mean ε₂, smoothed by 0.1 eV, has 5 peaks, of which the lowest in energy and the most prominent are 2.6 at 7.7 eV, 2.3 at 8.6 eV, 2.7 at 9.9 eV and 3.0 at 11.4 eV.", "The onsets share the error of HSE06's gap. In our tests on crystals other than halides to which it gave 4 to 6 eV, HSE06 missed 14 measured band gaps by 0.4 eV on average, nearly always too narrow, and 28 edges of absorption by as much, either way.", "The remaining notes are on the crystal's structure and ground state.", "The crystal lies 76 meV per atom above another structure of this formula, one built by analogy with a form of CaZrP₂O₈, in space group Pnma."]}, "run_times": {"this_property": ["HSE06 single point with band energies (12 atoms, 36 k-points, bands at 4 k-points): 12 s on 16 vCPUs (AMD EPYC).", "r²SCAN single point with independent-particle optics (12 atoms, 135 k-points, 92 bands, k·p interpolation between the k-points): 33 s on 4 vCPUs (AMD EPYC).", "r²SCAN single point with independent-particle optics (12 atoms, 135 k-points, 1 k-point for the optics, 33 empty bands): 10 s on 4 vCPUs (AMD EPYC).", "Together these used 6.1 vCPU-minutes."]}}